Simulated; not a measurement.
{"material": "amorphous SiO₂/largely crystalline HfO₂ with an oxide layer of 50% Nb and 50% W", "family": "dipole layers between amorphous silica and largely crystalline hafnia", "design": {"dopant": "W", "codopant": "Nb", "share": 50}, "added_cations_1e14_per_cm2": {"Nb": 3.63, "W": 3.63}, "method": "Learned potentials made this structure. NEP89 quenched the two films, and PET-MAD relaxed them, and then, with every mass set to 25 u, melted the middle of the stack at 5000 K, held it at 3200 K for 4.5 ps, cooled it to 1400 K in 9 ps and then to 100 K, and relaxed it. r²SCAN at 500 eV (PAW, Γ point, dipole correction) then relaxed it for up to 12 steps, towards 0.12 eV/Å. Atoms tagged 0 stayed where the potentials put them, and those tagged 2 moved as one body. The undoped stacks' and crystalline oxides' values were calculated beforehand in the DFT code, with the same PAW files. A threshold shift is the vacuum step of a blank, which is the same stack with a layer of HfO₂, less this stack's.", "check_against_measurements": "This method missed its check: for six elements, differences between mean shifts were 0.32 V off, where 0.25 was allowed and predicting no change gives 0.44. That supports a large change's direction, and not its size. The other quantities are unchecked. No measured shift was compared for Nb. No measured shift was compared for W.", "limits": "There is no silicon channel, gate metal or fixed charge, and the layer was put at the interface by hand. The potentials have no explicit long-range electrostatics. PET-MAD's energies favour large dipoles more than r²SCAN's do, so it probably exaggerates differences between layers. The slab's free faces can set its gap. The melt's height is fixed by an assumed volume for each oxide, which the added thickness mostly repeats.", "note": "This is one small glass. Its step scatters from glass to glass by 0.6 to 1.2 V, depending on the layer, so only the mean of many is a prediction. A state's shares are as the DFT code divides it among the atoms, and another division would give other shares.", "zero_of_the_shifts": "The blank only adds HfO₂ to HfO₂, which should shift nothing, yet its vacuum step lies 0.26 ± 0.05 V from that of the stack with no layer, for an unknown cause. So the zero of these shifts is unsure by about that much, and those from the blank were mostly more negative than the measured ones. This layer's mean shift is negative from the blank and positive from the stack with no layer, so the calculation doesn't show which way it moves a threshold.", "threshold_shift_of_all_cells_V": {"mean": -0.251, "standard_error": 0.067, "cells": 125, "mean_from_the_stack_with_no_layer": 0.015}, "r2SCAN": {"vacuum_step_hafnia_less_silica_eV": -1.43, "slab_gap_eV": 3.093, "highest_filled_state_shares": {"Si": 0.0, "O": 0.95, "Hf": 0.02, "W": 0.0, "Nb": 0.02}, "lowest_empty_state_shares": {"Si": 0.0, "O": 0.4, "Hf": 0.05, "W": 0.55, "Nb": 0.01}, "threshold_shift_V": 0.057, "largest_force_left_eV_per_angstrom": 0.08, "dopants": {"Nb": {"effective_coordination_number": 4.43, "oxygen_bond_angstrom": 1.907, "share_of_its_oxygens_on_Si": 0.15, "share_of_its_oxygens_on_Hf": 0.85}, "W": {"effective_coordination_number": 4.21, "oxygen_bond_angstrom": 1.816, "share_of_its_oxygens_on_Si": 0.11, "share_of_its_oxygens_on_Hf": 0.84}}, "Si_O_Si_bridges": 43, "oxygens_on_one_Si": 10, "O_O_bonds": 0}, "structure_from_the_learned_potentials": {"cell_angstrom": [10.5, 10.5, 30.0], "elements": "Si Si Si O Si O Si O O O O Si Si Si Si O O Si O Si Si O O Si O Si O O Si O O Si O Si O Si Si O Si Si Si O O O O O O O O Si O O O O Si O O O O O O O O O O O O O O O O O O Hf Hf O O O O O O O O O Hf O O O O O O O O Hf O O O Hf O Hf O O Hf O Hf Hf Hf O O O Hf O O Hf Hf O O Hf O O Hf Hf O O O Hf Hf O O Hf Hf O Hf O O O O Hf Hf O O Hf O O O O O W O Nb O Nb W O O O O W O O O O O Nb O O O W O O O O Nb O", "tags": "101111000111011101011101101001101000010001110000010101001001000001010111211112112111222122212111221211221122222222112222112121111211212112121221111111111111111111111111111111", "positions_angstrom": [[3.633, 5.853, 10.896], [4.583, 10.281, 6.063], [2.509, 3.391, 12.038], [0.732, 0.14, 11.04], [9.956, 6.417, 14.434], [8.466, 3.939, 9.982], [7.96, 3.932, 8.449], [3.571, 0.845, 5.305], [2.392, 4.998, 7.567], [8.836, 10.174, 12.011], [6.012, 6.911, 9.632], [7.146, 6.809, 10.823], [2.43, 1.911, 5.822], [2.038, 1.006, 11.084], [4.932, 3.193, 10.331], [3.018, 0.732, 9.825], [4.439, 0.126, 7.666], [8.74, 3.467, 14.148], [9.932, 1.533, 7.321], [7.57, 3.919, 11.323], [9.738, 10.182, 10.701], [3.528, 4.064, 16.341], [4.771, 2.489, 8.844], [2.472, 1.406, 13.98], [1.522, 2.576, 11.056], [3.667, 1.329, 8.468], [3.069, 6.665, 9.662], [2.744, 3.464, 5.394], [8.448, 7.494, 6.62], [2.701, 8.589, 14.228], [3.901, 6.97, 12.09], [3.612, 7.319, 6.35], [0.656, 6.406, 9.137], [7.721, 10.218, 5.881], [0.664, 5.128, 5.701], [2.115, 6.365, 8.398], [6.062, 6.389, 8.088], [8.349, 3.361, 12.585], [2.249, 4.91, 5.942], [8.604, 1.15, 8.175], [9.87, 1.815, 5.718], [3.962, 2.81, 11.571], [10.086, 8.697, 10.166], [6.751, 0.586, 16.514], [9.361, 3.34, 5.38], [0.924, 1.578, 5.253], [7.606, 2.42, 7.99], [9.434, 7.773, 7.898], [8.337, 8.736, 5.579], [9.843, 7.337, 9.364], [4.711, 6.505, 7.228], [6.39, 2.889, 10.892], [7.852, 10.403, 7.494], [8.606, 6.628, 10.111], [9.651, 4.77, 6.124], [9.295, 4.494, 7.696], [9.035, 7.341, 13.515], [6.132, 10.405, 5.536], [3.072, 6.178, 5.294], [4.63, 4.789, 10.222], [4.128, 8.732, 5.764], [7.008, 7.414, 7.314], [8.808, 6.131, 5.789], [6.715, 4.896, 8.078], [2.352, 7.602, 7.36], [10.114, 7.004, 15.898], [8.712, 0.802, 5.138], [1.338, 5.176, 17.291], [2.51, 1.845, 7.449], [9.049, 0.706, 9.647], [2.519, 5.004, 11.811], [7.45, 3.292, 15.111], [8.69, 1.618, 24.789], [7.954, 6.798, 20.797], [5.821, 9.745, 20.062], [4.599, 5.062, 21.284], [2.116, 1.897, 20.999], [8.66, 3.369, 22.834], [4.782, 2.81, 20.294], [5.318, 2.436, 17.474], [1.006, 8.604, 24.862], [7.615, 8.014, 16.631], [2.154, 7.989, 20.642], [0.394, 7.097, 18.848], [4.815, 5.106, 23.318], [8.694, 8.611, 24.798], [8.658, 10.358, 22.842], [2.671, 0.517, 17.6], [5.935, 3.36, 23.022], [3.445, 1.611, 24.8], [8.663, 6.869, 22.833], [1.38, 0.438, 14.718], [0.69, 6.863, 23.033], [8.955, 3.412, 20.602], [9.545, 4.869, 14.346], [8.941, 10.102, 14.833], [3.446, 8.602, 24.789], [7.404, 6.86, 24.415], [9.613, 1.602, 21.186], [10.07, 5.115, 23.32], [3.413, 6.046, 14.811], [7.36, 4.844, 20.969], [7.399, 3.364, 24.415], [3.411, 6.84, 22.84], [3.847, 6.79, 20.629], [8.879, 10.261, 20.53], [10.07, 8.61, 23.331], [3.405, 10.363, 22.844], [3.406, 3.351, 22.835], [3.444, 5.098, 24.795], [10.071, 1.612, 23.327], [1.004, 1.613, 24.857], [1.001, 5.112, 24.852], [7.402, 10.362, 24.423], [7.421, 2.823, 17.044], [7.124, 0.654, 20.285], [0.683, 3.362, 23.036], [2.155, 10.358, 24.432], [6.255, 8.608, 24.846], [0.684, 10.36, 23.049], [9.589, 8.161, 17.495], [3.032, 3.636, 20.61], [6.249, 5.111, 24.844], [8.993, 9.602, 18.707], [8.691, 5.119, 24.785], [3.189, 5.964, 17.068], [7.993, 8.95, 13.28], [1.958, 5.492, 20.806], [2.636, 2.689, 18.716], [2.154, 6.854, 24.425], [2.314, 9.549, 16.207], [7.403, 8.712, 20.913], [4.814, 1.612, 23.324], [5.999, 8.942, 18.261], [6.252, 1.617, 24.848], [0.03, 3.462, 19.389], [2.42, 7.799, 17.024], [4.822, 8.606, 23.322], [5.932, 4.281, 19.661], [5.93, 10.361, 23.038], [0.907, 10.387, 19.706], [2.154, 3.358, 24.423], [5.936, 6.856, 23.024], [9.048, 4.159, 17.067], [6.395, 9.108, 14.549], [9.044, 1.566, 17.027], [5.059, 6.939, 16.787], [2.707, 6.979, 13.557], [9.97, 8.25, 21.147], [3.59, 2.362, 16.873], [0.341, 9.662, 16.706], [0.257, 3.708, 17.526], [2.348, 0.828, 19.514], [0.954, 6.515, 13.602], [2.185, 2.983, 13.569], [6.98, 8.048, 11.799], [3.871, 0.003, 19.927], [0.712, 6.916, 20.548], [2.753, 0.69, 12.533], [7.571, 3.054, 19.204], [1.076, 2.364, 16.529], [9.767, 2.24, 14.41], [6.958, 5.394, 11.624], [6.573, 6.766, 17.819], [9.854, 5.494, 21.095], [4.779, 8.443, 21.231], [3.629, 1.476, 15.125], [6.158, 9.474, 16.316], [8.399, 6.882, 18.828], [5.974, 6.607, 19.696], [3.786, 5.438, 18.947], [4.408, 9.65, 16.227], [10.039, 0.808, 15.647], [6.536, 4.877, 17.714]]}, "structure_after_r2SCAN": {"cell_angstrom": [10.5, 10.5, 30.0], "elements": "Si Si Si O Si O Si O O O O Si Si Si Si O O Si O Si Si O O Si O Si O O Si O O Si O Si O Si Si O Si Si Si O O O O O O O O Si O O O O Si O O O O O O O O O O O O O O O O O O Hf Hf O O O O O O O O O Hf O O O O O O O O Hf O O O Hf O Hf O O Hf O Hf Hf Hf O O O Hf O O Hf Hf O O Hf O O Hf Hf O O O Hf Hf O O Hf Hf O Hf O O O O Hf Hf O O Hf O O O O O W O Nb O Nb W O O O O W O O O O O Nb O O O W O O O O Nb O", "tags": "101111000111011101011101101001101000010001110000010101001001000001010111211112112111222122212111221211221122222222112222112121111211212112121221111111111111111111111111111111", "positions_angstrom": [[3.721, 5.789, 10.868], [4.583, 10.281, 6.063], [2.622, 3.327, 12.086], [0.735, 0.142, 11.03], [10.182, 6.248, 14.378], [8.509, 3.895, 9.968], [7.96, 3.932, 8.449], [3.571, 0.845, 5.305], [2.392, 4.998, 7.567], [8.86, 10.144, 12.033], [6.036, 6.876, 9.649], [7.191, 6.724, 10.822], [2.43, 1.911, 5.822], [2.063, 0.972, 11.083], [5.006, 3.139, 10.333], [3.017, 0.714, 9.806], [4.439, 0.126, 7.666], [8.978, 3.288, 14.094], [9.932, 1.533, 7.321], [7.648, 3.829, 11.327], [9.738, 10.178, 10.707], [3.88, 3.886, 16.331], [4.771, 2.489, 8.844], [2.677, 1.28, 13.96], [1.594, 2.555, 11.116], [3.667, 1.329, 8.468], [3.083, 6.59, 9.668], [2.744, 3.464, 5.394], [8.448, 7.494, 6.62], [2.979, 8.451, 14.221], [4.078, 6.889, 12.043], [3.612, 7.319, 6.35], [0.666, 6.416, 9.14], [7.721, 10.218, 5.881], [0.664, 5.128, 5.701], [2.115, 6.365, 8.398], [6.062, 6.389, 8.088], [8.464, 3.245, 12.556], [2.249, 4.91, 5.942], [8.604, 1.15, 8.175], [9.87, 1.815, 5.718], [4.057, 2.755, 11.581], [10.063, 8.682, 10.182], [7.11, 0.298, 16.581], [9.361, 3.34, 5.38], [0.924, 1.578, 5.253], [7.606, 2.42, 7.99], [9.434, 7.773, 7.898], [8.337, 8.736, 5.579], [9.844, 7.33, 9.36], [4.711, 6.505, 7.228], [6.461, 2.809, 10.889], [7.852, 10.403, 7.494], [8.63, 6.562, 10.076], [9.651, 4.77, 6.124], [9.295, 4.494, 7.696], [9.246, 7.188, 13.483], [6.132, 10.405, 5.536], [3.072, 6.178, 5.294], [4.712, 4.731, 10.199], [4.128, 8.732, 5.764], [7.008, 7.414, 7.314], [8.808, 6.131, 5.789], [6.715, 4.896, 8.078], [2.352, 7.602, 7.36], [10.37, 6.776, 15.862], [8.712, 0.802, 5.138], [1.683, 4.976, 17.272], [2.51, 1.845, 7.449], [9.038, 0.695, 9.65], [2.654, 4.946, 11.854], [7.734, 3.091, 15.112], [9.102, 1.35, 24.781], [8.34, 6.549, 20.796], [6.2, 9.508, 20.087], [4.985, 4.801, 21.269], [2.516, 1.637, 20.99], [9.072, 3.101, 22.827], [5.157, 2.58, 20.237], [5.635, 2.176, 17.38], [1.417, 8.336, 24.855], [7.941, 7.785, 16.66], [2.543, 7.734, 20.628], [0.76, 6.863, 18.849], [5.226, 4.838, 23.311], [9.105, 8.342, 24.791], [9.069, 10.089, 22.835], [2.949, 0.333, 17.576], [6.346, 3.092, 23.015], [3.856, 1.343, 24.793], [9.074, 6.6, 22.825], [1.621, 0.26, 14.68], [1.102, 6.594, 23.026], [9.343, 3.149, 20.582], [9.793, 4.693, 14.256], [9.194, 9.904, 14.797], [3.857, 8.333, 24.781], [7.816, 6.591, 24.407], [10.014, 1.352, 21.178], [10.482, 4.846, 23.312], [3.674, 5.887, 14.77], [7.77, 4.586, 20.988], [7.81, 3.096, 24.407], [3.822, 6.572, 22.833], [4.23, 6.544, 20.629], [9.258, 10.016, 20.536], [10.482, 8.341, 23.324], [3.816, 10.095, 22.836], [3.817, 3.082, 22.827], [3.855, 4.829, 24.787], [10.482, 1.344, 23.319], [1.415, 1.344, 24.849], [1.412, 4.844, 24.845], [7.813, 10.093, 24.415], [7.752, 2.599, 17.035], [7.516, 0.414, 20.303], [1.094, 3.094, 23.029], [2.566, 10.09, 24.424], [6.666, 8.339, 24.839], [1.095, 10.091, 23.041], [9.927, 7.921, 17.489], [3.408, 3.381, 20.605], [6.661, 4.842, 24.836], [9.353, 9.343, 18.72], [9.102, 4.85, 24.778], [3.525, 5.787, 17.036], [8.174, 8.793, 13.276], [2.351, 5.227, 20.802], [3.0, 2.472, 18.706], [2.565, 6.586, 24.418], [2.594, 9.369, 16.181], [7.791, 8.46, 20.916], [5.225, 1.343, 23.317], [6.33, 8.665, 18.31], [6.663, 1.349, 24.84], [0.378, 3.223, 19.342], [2.727, 7.614, 16.964], [5.233, 8.337, 23.314], [6.339, 4.053, 19.677], [6.341, 10.093, 23.03], [1.28, 10.145, 19.706], [2.566, 3.09, 24.416], [6.348, 6.588, 23.016], [9.379, 3.955, 17.02], [6.643, 8.875, 14.595], [9.39, 1.376, 17.004], [5.436, 6.768, 16.744], [2.938, 6.843, 13.543], [10.361, 7.989, 21.145], [3.894, 2.166, 16.827], [0.615, 9.46, 16.651], [0.592, 3.511, 17.476], [2.717, 0.587, 19.486], [1.183, 6.413, 13.585], [2.366, 2.869, 13.615], [7.086, 7.942, 11.828], [4.254, -0.246, 19.864], [1.101, 6.659, 20.544], [2.85, 0.608, 12.475], [7.945, 2.813, 19.188], [1.42, 2.194, 16.46], [10.003, 2.048, 14.329], [7.026, 5.302, 11.624], [6.911, 6.532, 17.831], [10.256, 5.241, 21.08], [5.172, 8.189, 21.231], [3.878, 1.292, 15.054], [6.441, 9.219, 16.368], [8.749, 6.619, 18.814], [6.371, 6.336, 19.724], [4.142, 5.326, 18.902], [4.701, 9.496, 16.297], [10.308, 0.606, 15.578], [6.856, 4.634, 17.713]]}, "run_times": ["melt and quench of 2 cells with the learned potential PET-MAD, 64 runs (174 atoms): 2,181 to 5,642 s each on 4 vCPUs (AMD EPYC, Intel Xeon).", "r²SCAN relaxation, 128 runs (174 atoms): 111 to 949 s each on 16 vCPUs (AMD EPYC, Intel Xeon).", "HSE06 single point, 4 runs (174 atoms): 442 to 530 s each on 16 vCPUs (AMD EPYC)."]}